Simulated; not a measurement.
{"formula": "Sr2CuInO3S", "space_group": "P4/nmm", "property": "point defect", "of": {"defect": "O vacancy", "site": ["O", "4f", 0.75, 0.25, 0.276]}, "method": {"name": "r²SCAN supercell at one k-point, searched from several starting structures in PBEsol, corrected for its size, and set against HSE06's band edges", "program": "VASP 6.6.1, with our DFT code for the band edges and the permittivity, and pydefect 0.10.1 for the correction", "known_error": "Seven anion vacancies' levels were 0.6 eV from measured ones on average; formation energies were 0.5 eV off for Schottky and Frenkel pairs, nearly all in halides, and a like calculation of neutral oxygen vacancies was 0.8 eV off."}, "notes": ["The remaining notes are on the crystal's structure and ground state.", "r²SCAN puts Cu's and Ag's filled d levels too high, so such a compound's gap is typically 0.8 to 1.5 eV too narrow, and can close."], "caution": "Some of these results are doubtful; see the notes after them.", "structure": {"origin_choice": 2, "cell": {"a": 4.09, "c": 15.518}, "sites": [["Sr", "2c", 0.25, 0.25, 0.1767], ["Sr", "2c", 0.25, 0.25, 0.4132], ["Cu", "2a", 0.75, 0.25, 0], ["In", "2c", 0.25, 0.25, 0.6998], ["O", "2c", 0.25, 0.25, 0.5651], ["O", "4f", 0.75, 0.25, 0.276], ["S", "2c", 0.25, 0.25, 0.9158]], "relaxed_in": "r²SCAN", "starting_structure": "a calculated one from the Materials Cloud three-dimensional crystals database, as copied in the data set Massive Atomic Diversity"}, "values": {"stable_charges": null, "transition_levels": null, "formation_energy_with_fermi_level_at_valence_band_top_eV": null, "formation_energy_with_fermi_level_in_mid_gap_eV": null}, "ground_state": {"method": "r²SCAN", "program": "our DFT code", "energy_above_hull_meV_per_atom": 68, "magnetic_order": "none"}, "notes_on_the_results": {"notes": ["By its imaginary polar vibration the perfect crystal would distort at 0 K, and these numbers are for the undistorted form.", "Charges from +2 to 0 were calculated, in a supercell of 128 atoms whose images lie 11.6 Å apart. There, at one mean-value k-point, away from Γ, VASP relaxed seven defect structures with PBEsol, and then, with r²SCAN, the best at each charge that the defect held. A relaxation stops, often at its first step in the second functional, once it is predicted to gain under 4 meV more in the first or 8 meV in the second, and that gain is counted. One that runs out of steps may have up to 50 meV left. The size correction (after Kumagai and Oba) uses a static permittivity taken as 19 to over 200 by axis. In our DFT code's perturbation theory with r²SCAN a polar vibration is imaginary, at 33i cm⁻¹, so the crystal has no static permittivity of its own, and that vibration is taken as real and very soft. Of two sites it is on the one that is lowest at a charge of +2, by 0.20 eV in PBEsol. Its other charges were started only there, and on another site its levels may differ.", "The band edges are HSE06's, by our DFT code, 2.0 eV apart. Aligned by the mean electrostatic potential, HSE06's valence-band top lies 0.70 eV below r²SCAN's, and its conduction-band bottom 0.10 eV above r²SCAN's, whose gap is 1.21 eV with the supercell's settings. Unless it is said below, a deep level stays put while those edges move, so its depth changes by that edge's shift.", "The defect's levels aren't settled, since the perfect crystal itself gains by the distortion that the defect sets off.", "What follows is what came out all the same, and none of it is settled. Started from the distortion around one of the defect's states, the perfect supercell falls by 0.79 eV in PBEsol, and each state's energy may hold a gain of that kind. As the Fermi level rises through the gap, the defect's charge goes from +2 to 0. (+2/0) lies 0.85 eV above the valence-band top and 1.16 eV below the conduction-band bottom. It takes more than one electron at once (negative U), and there the charge +1 lies 0.13 eV higher.", "At a charge of +2, its 2 nearest In (at first 2.08 Å away) move by under 0.05 Å on average. At a charge of 0, its 2 nearest In (at first 2.08 Å away) move about 0.4 Å inwards.", "Formation energy, not settled: 1.31 eV with the Fermi level in mid-gap (−0.39 eV at the valence-band top and 1.31 eV at the conduction-band bottom), under the conditions of growth that favour the defect most, with a chemical potential, counted from the element at 0 K, of −2.40 eV for O, in equilibrium with solid SrS from the Materials Project and solid SrSO₄ from the Materials Project. Where the energy is below zero, the defect would form until it had moved the Fermi level. These energies put the crystal 68 meV per atom above its competing phases of other formulas, so it is taken as level with them, which narrows the chemical potentials' range or fixes them.", "At a charge of +2 the defect can capture an electron from the conduction-band bottom, which frees 1.03 eV. Its luminescence isn't settled, since its levels aren't, so these numbers are only for information. The atoms then move, by 4.5 amu^½ Å in mass-weighted distance, and give 0.83 eV to phonons, so the emission peaks at 0.20 eV. Of that relaxation, 0.30 eV is the correction for the cell's size, mostly for the ions' polarisation beyond it. The motion and its forces are only those within the cell. By the forces that set off that motion, the phonons' mean energy is 38 meV, and so the Huang–Rhys factor is 22. That makes the band 0.42 eV wide at half its height in the cold, and 0.53 eV at 300 K. The two states' parabolas cross 0.01 eV up, which is the classical barrier to capture without light. Any error in HSE06's gap passes into these energies. This capture is at the level (+2/+1), 0.98 eV above the valence-band top and 1.03 eV below the conduction-band bottom. That isn't among the levels above, since the state at a charge of +1 misses being stable by 0.13 eV where it comes nearest. In that state, with one unpaired electron and 64% of the atoms' spin on two In and six O, its 2 nearest In (at first 2.08 Å away) move about 0.15 Å inwards.", "At a charge of 0 at least one starting structure didn't settle, or rearranged the whole cell, and is left out. No run was made at a negative charge, since the search stops where PBEsol shows no level of the defect's own for more electrons, so such a state isn't ruled out."]}, "run_times": {"this_property": ["Our DFT code, r²SCAN single point (16 atoms, 32 k-points): 9 s on 4 vCPUs (Intel Xeon).", "Our DFT code, HSE06 single point (16 atoms, 98 k-points): 85 s on 16 vCPUs (Intel Xeon).", "Our DFT code, r²SCAN single point with band energies (16 atoms, 98 k-points, bands at 4 k-points): 14 s on 4 vCPUs (Intel Xeon).", "Our DFT code, r²SCAN DFPT Γ-point phonons, permittivity and Born charges with their ground state (16 atoms, 98 k-points, further k-points of its own for the field's response): 1.8 min on 16 vCPUs (AMD EPYC).", "Our DFT code, r²SCAN DFPT Γ-point phonons with their ground state (16 atoms, 324 k-points): 2.3 min on 16 vCPUs (AMD EPYC).", "pydefect, finite-size charge corrections, 9 runs: 3 to 5 s each on 4 vCPUs (AMD EPYC), summing to 37 s.", "Its runs, timed or not, include those on the perfect crystal, and any on an element, but not those behind its hull of competing phases."]}}